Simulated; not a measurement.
{"formula": "PbTe", "space_group": "Fm-3m", "property": "effective masses", "method": {"name": "HSE06 with spin–orbit coupling and without phonons, as the bare bands' conductivity masses, averaged over each edge's carriers at 300 K", "program": "dft"}, "notes": ["The remaining notes are on the crystal's structure and ground state.", "The ground state's two gaps alone don't show whether spin–orbit coupling has inverted the bands.", "Without spin–orbit coupling, the gap in r²SCAN+rVV10 of a compound of Pb, Bi or Po can be far wider than the real one, as it is in PbTe and Bi₂Te₃.", "With spin–orbit coupling a gap in r²SCAN+rVV10 is usually too narrow, unless the bands are inverted, so it needn't be nearer the real one than the gap without."], "caution": "Some of these results are doubtful; see the notes after them.", "structure": {"cell": {"a": 6.49}, "sites": [["Pb", "4a", 0, 0, 0], ["Te", "4b", 0.5, 0.5, 0.5]], "relaxed_in": "r²SCAN+rVV10", "starting_structure": "a calculated one from the Materials Project"}, "values": {"electron_mass_mₑ": 0.049, "electron_density_of_states_mass_mₑ": 0.15, "effective_density_of_conduction_states_at_300_K_per_cm3": 1.4e+18, "hole_mass_mₑ": 0.069, "hole_density_of_states_mass_mₑ": 0.2, "effective_density_of_valence_states_at_300_K_per_cm3": 2.3e+18}, "measured": ["The measured electron mass is 0.024 mₑ, the transverse mass, at 4 K (quoted by Egerton, thesis, 1968).", "The measured hole mass is 0.022 ± 0.003 mₑ, the transverse mass, at 4 K (quoted by Egerton, thesis, 1968).", "Measured: electron mass 0.21 m_e (halite, density-of-states).", "Measured: hole mass 0.14 m_e (halite, density-of-states)."], "ground_state": {"method": "r²SCAN+rVV10", "program": "dft", "energy_above_hull_meV_per_atom": 0, "magnetic_order": "none"}, "notes_on_the_results": {"notes": ["Electrons at 300 K, from the DFT code's levels in HSE06, with spin–orbit coupling. The sums are on a k-mesh of 780,448 points, which is filled where there are carriers. HSE06's levels were found at 29 distinct points, and give a gap of 0.19 eV. The electrons lie in four valleys at L.", "Over all their valleys, the conductivity mass is 0.049 mₑ in all directions. The density-of-states mass is 0.15 mₑ, and so the complexity factor is 5.2, which is that mass over the conductivity mass's harmonic mean in all three directions, both unrounded, to the power 3/2. Among the calculated states within 0.1 eV of the edge, the next band lies at least 1.33 eV higher at the same wavevector.", "The least direct gap is only 0.19 eV. Light masses often go nearly as that gap, and then share HSE06's error in it. Their mean at 300 K can be well above the mass at the edge itself.", "Holes at 300 K, from the DFT code's levels in HSE06, with spin–orbit coupling. The sums are on a k-mesh of 629,856 points, which is filled where there are carriers. HSE06's levels were found at 39 distinct points, and give a gap of 0.19 eV. The holes lie in four valleys at L.", "Over all their valleys, the conductivity mass is 0.069 mₑ in all directions. The density-of-states mass is 0.20 mₑ, and so the complexity factor is 5.1, which is that mass over the conductivity mass's harmonic mean in all three directions, both unrounded, to the power 3/2. Among the calculated states within 0.1 eV of the edge, the next band lies at least 0.84 eV lower at the same wavevector.", "The sums are corrected by the error that their k-mesh leaves in r²SCAN, which changes the mean mass by 17%.", "The remaining notes are on the crystal's structure and ground state.", "The crystal's relaxation began in space group Pnma with 8 atoms in the primitive cell, and ended within 0.03 Å of the higher symmetry of space group Fm-3m."], "on_the_method": {"known_error": "We have no test on so narrow a gap, and in our tests on 15 crystals without moments and with gaps over 1 eV, HSE06's electron masses were typically 10% from the measured ones, while holes' are less sure."}}, "run_times": {"this_property": ["HSE06 single point with band energies (2 atoms, 6×6×6 k-mesh, bands at 1 k-point): 6 s on 16 vCPUs (AMD EPYC).", "r²SCAN single point with band energies, 2 runs (2 atoms, 5×5×5 k-mesh, bands at 36 k-points): 2 to 3 s each on 4 vCPUs (AMD EPYC).", "r²SCAN+SOC single point with band energies, 30 runs (2 atoms, 5×5×5 k-mesh): from 5 s (bands at 2 k-points) to 32 s (bands at 144 k-points) on 4 vCPUs, summing to 5.2 min.", "HSE06+SOC single point with band energies, 6 runs (2 atoms, 5×5×5 k-mesh): from 15 s (bands at 1 k-point) to 4.7 min (bands at 34 k-points) on 16 vCPUs, summing to 9.9 min.", "Together these used 3.0 vCPU-hours."]}}